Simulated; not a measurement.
{"formula": "KCuTiS3", "space_group": "P2_1/m", "property": "refractive index and optical absorption", "method": {"name": "r²SCAN by independent particles, moved to HSE06's gap, without excitons, local fields, phonons or spin–orbit coupling", "program": "dft", "known_error": "In our tests on 54 crystals with direct gaps over 1.2 eV, it missed the refractive index measured below the gap by 3% on average, while Abbe numbers were about a quarter too high, and absorption near the edge was often only half the measured."}, "notes": ["The onsets share the error of HSE06's gap. In our tests on nine compounds of Cu with an early transition metal, HSE06 was usually too wide, by 0.3 eV on average, and in two such oxides of Ag it was within 0.25.", "The remaining notes are on the crystal's structure and ground state.", "r²SCAN puts Cu's and Ag's filled d levels too high, so such a compound's gap is typically 0.6 to 1.1 eV too narrow, and can close."], "caution": "Some of these results are doubtful; see the notes after them.", "structure": {"cell": {"a": 8.223, "b": 3.621, "c": 9.027, "beta": 112.39}, "sites": [["K", "2e", 0.2298, 0.25, 0.2571], ["Cu", "2e", 0.0823, 0.25, 0.6044], ["Ti", "2e", 0.686, 0.25, 0.1618], ["S", "2e", 0.1231, 0.25, 0.8649], ["S", "2e", 0.5291, 0.25, 0.8608], ["S", "2e", 0.7714, 0.25, 0.4451]], "relaxed_in": "r²SCAN", "starting_structure": "a calculated one from the Alexandria database"}, "values": {"refractive_index_at_long_wavelengths": 2.82, "electronic_permittivity": 7.98, "refractive_index_at_589_nm": 3.39, "refractive_index_at_589_nm_by_polarisation": {"at 28° from a": 2.68, "along b": 3.42, "at 50° from c": 3.98}, "birefringence_at_long_wavelengths": 0.636, "birefringence_at_589_nm": 1.298, "abbe_number": null, "onset_of_direct_absorption_at_1_per_μm_eV": 1.13, "onset_above_band_gap_eV": 0.2, "onset_of_direct_absorption_at_10_per_μm_eV": 2.0, "direct_absorption_at_589_nm_per_μm": 16, "efficiency_of_an_ideal_solar_cell_0.5_μm_thick_by_direct_absorption_percent": 24.1}, "ground_state": {"method": "r²SCAN", "program": "dft", "energy_above_hull_meV_per_atom": 0, "magnetic_order": "none"}, "notes_on_the_results": {"notes": ["Every transition is moved up by 0.67 eV, which makes the least direct gap 1.02 eV, as in HSE06. The band gap in HSE06 is 0.93 eV, and without phonons nothing is absorbed between the two.", "The transition across r²SCAN's least direct gap, at Γ, is forbidden or nearly so: its Kane energy 2|p|²/m is under 0.01 eV. The first transition at that point whose mean Kane energy is 1 eV or more lies 1.07 eV higher.", "Some polarisation reaches 1 per μm at 1.10 eV, and at 1.90 eV all of them do, a spread of 0.81 eV. The first polarisation lies along b and the last at 28° from a, 90° apart.", "Up to 8 eV, the mean ε₂, smoothed by 0.1 eV, has peaks of 8.0 at 2.4 eV, 7.2 at 4.5 eV and 6.4 at 6.0 eV.", "Light of 589 nm lies above the direct gap, so the index there is the real part of a complex one, which we haven't tested and which can change fast with the wavelength. The mean index doesn't rise from 656 nm to 486, where it is 3.33 and 2.99, so it has no Abbe number.", "Sunlight (AM1.5G) offers 51.6 mA/cm² above the band gap of 0.93 eV, of which a film 500 nm thick on a mirror, with no reflection at its front, absorbs 40.9 by direct transitions. With only the radiative loss of a perfect absorber with that gap, a film's efficiency would be 24.1%. That is as uncertain as the absorption near the edge.", "The shift exceeds the gap that it corrects, so the strength of the absorption near the edge is uncertain."]}, "run_times": {"this_property": ["HSE06 single point with band energies (12 atoms, 72 k-points, bands at 2 k-points): 42 s on 16 vCPUs (Intel Xeon).", "HSE06 single point (12 atoms, 72 k-points): 31 s on 16 vCPUs (Intel Xeon).", "r²SCAN single point with independent-particle optics (12 atoms, 120 k-points, 60-point k-mesh for the optics, 116 bands, k·p interpolation between the k-points): 67 s on 4 vCPUs (Intel Xeon).", "r²SCAN single point with independent-particle optics (12 atoms, 120 k-points, 1 k-point for the optics, 26 empty bands): 39 s on 4 vCPUs (Intel Xeon).", "Together these used 27 vCPU-minutes."]}}